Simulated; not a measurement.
{"formula": "Zn3In2S6", "space_group": "P3m1", "property": "infrared spectrum", "method": {"name": "r²SCAN+rVV10, from the harmonic vibrations at Γ and the Born charges, with the response to a field in r²SCAN", "program": "dft", "known_error": "In our tests of r²SCAN on 200 measured infrared and Raman lines of 41 crystals, half of the frequencies were within 1.6% and nine in ten within 7%, soft ones worst, but no intensity was compared with a measurement."}, "notes": ["By symmetry, the optical modes are 10A1 + 10E, seen in both Raman and infrared spectra.", "Only a few kinds of bond are examined in naming a mode's motion, so it may also stretch others.", "The lines are at their harmonic, transverse frequencies. Stability away from Γ wasn't calculated. Intensities are areas, averaged over directions and for a mole of the formula as it's written. A relative one has the largest as 100. Brackets give the direction of the field that is absorbed. Only the main shares of the kinetic energy are given."], "caution": "Some of these results are doubtful; see the notes after them.", "structure": {"cell": {"a": 3.859, "c": 18.157}, "sites": [["Zn", "1a", 0, 0, 0], ["Zn", "1a", 0, 0, 0.4221], ["Zn", "1b", "1/3", "2/3", 0.5892], ["In", "1b", "1/3", "2/3", 0.1845], ["In", "1c", "2/3", "1/3", 0.7957], ["S", "1a", 0, 0, 0.2401], ["S", "1a", 0, 0, 0.556], ["S", "1a", 0, 0, 0.8764], ["S", "1b", "1/3", "2/3", 0.0461], ["S", "1b", "1/3", "2/3", 0.3847], ["S", "1b", "1/3", "2/3", 0.7232]], "relaxed_in": "r²SCAN+rVV10", "starting_structure": "a calculated one from the Materials Project"}, "values": {"infrared_active_lines": 20, "strongest_line_cm-1": 225, "its_intensity_km_per_mol": 715, "total_intensity_km_per_mol": 3751, "highest_polar_longitudinal_frequency_cm-1": 404, "lines": [{"frequency_cm-1": 32, "symmetry": "E (⊥ c)", "relative_intensity": 0, "raman_active": true, "kinetic_energy": "In 50%, S 26%, Zn 24%"}, {"frequency_cm-1": 37, "symmetry": "E (⊥ c)", "relative_intensity": 0, "raman_active": true, "kinetic_energy": "Zn 43%, S 30%, In 27%"}, {"frequency_cm-1": 50, "symmetry": "E (⊥ c)", "relative_intensity": 0, "raman_active": true, "kinetic_energy": "Zn 45%, In 32%, S 23%"}, {"frequency_cm-1": 63, "symmetry": "E (⊥ c)", "relative_intensity": 0, "raman_active": true, "kinetic_energy": "Zn 68%, S 27%"}, {"frequency_cm-1": 84, "symmetry": "A1 (∥ c)", "relative_intensity": 1, "raman_active": true, "kinetic_energy": "Zn 41%, In 30%, S 29%"}, {"frequency_cm-1": 94, "symmetry": "A1 (∥ c)", "relative_intensity": 0, "raman_active": true, "kinetic_energy": "In 50%, S 28%, Zn 23%"}, {"frequency_cm-1": 143, "symmetry": "A1 (∥ c)", "relative_intensity": 13, "raman_active": true, "kinetic_energy": "Zn 75%"}, {"frequency_cm-1": 176, "symmetry": "E (⊥ c)", "relative_intensity": 35, "raman_active": true, "kinetic_energy": "S 91%"}, {"frequency_cm-1": 184, "symmetry": "A1 (∥ c)", "relative_intensity": 0, "raman_active": true, "kinetic_energy": "Zn 56%, In 32%"}, {"frequency_cm-1": 209, "symmetry": "A1 (∥ c)", "relative_intensity": 73, "raman_active": true, "kinetic_energy": "S 58%, Zn 39%"}, {"frequency_cm-1": 225, "symmetry": "E (⊥ c)", "relative_intensity": 100, "raman_active": true, "kinetic_energy": "S 78%, In 21%"}, {"frequency_cm-1": 240, "symmetry": "E (⊥ c)", "relative_intensity": 40, "raman_active": true, "kinetic_energy": "S 73%, Zn 26%", "motion": "stretches Zn–S"}, {"frequency_cm-1": 253, "symmetry": "A1 (∥ c)", "relative_intensity": 42, "raman_active": true, "kinetic_energy": "S 86%"}, {"frequency_cm-1": 270, "symmetry": "A1 (∥ c)", "relative_intensity": 16, "raman_active": true, "kinetic_energy": "S 91%"}, {"frequency_cm-1": 283, "symmetry": "E (⊥ c)", "relative_intensity": 81, "raman_active": true, "kinetic_energy": "S 70%, Zn 30%", "motion": "stretches Zn–S"}, {"frequency_cm-1": 307, "symmetry": "E (⊥ c)", "relative_intensity": 32, "raman_active": true, "kinetic_energy": "S 71%, Zn 29%", "motion": "stretches Zn–S"}, {"frequency_cm-1": 312, "symmetry": "E (⊥ c)", "relative_intensity": 42, "raman_active": true, "kinetic_energy": "S 79%, In 20%"}, {"frequency_cm-1": 322, "symmetry": "A1 (∥ c)", "relative_intensity": 29, "raman_active": true, "kinetic_energy": "S 83%", "motion": "stretches Zn–S"}, {"frequency_cm-1": 338, "symmetry": "A1 (∥ c)", "relative_intensity": 0, "raman_active": true, "kinetic_energy": "S 85%", "motion": "stretches Zn–S"}, {"frequency_cm-1": 397, "symmetry": "A1 (∥ c)", "relative_intensity": 17, "raman_active": true, "kinetic_energy": "S 86%", "motion": "stretches Zn–S"}]}, "ground_state": {"method": "r²SCAN+rVV10", "program": "dft", "energy_above_hull_meV_per_atom": 78, "magnetic_order": "none"}, "notes_on_the_results": {"notes": ["The second strongest line, at 283 cm⁻¹, is 81% as strong as the strongest, so a small error could make them change places.", "The Born charges, as means over directions and each element's atoms, are 2.13 for Zn, 3.15 for In and −2.11 for S. A line's dipole needn't follow from the mean Born charges, since their principal values run from 2.65 to 3.95 for In and from −2.94 to −0.05 for S.", "The remaining notes are on the crystal's structure and ground state.", "In r²SCAN+rVV10, a gap as narrow as this crystal's is often half the real one, or less."]}, "run_times": {"this_property": ["r²SCAN+rVV10 finite-difference Γ-point phonons with their ground state (11 atoms, 200 k-points): 1.9 min on 16 vCPUs (AMD EPYC).", "r²SCAN DFPT permittivity and Born charges with their ground state (11 atoms, 200 k-points, further k-points of its own for the field's response): 32 s on 16 vCPUs (AMD EPYC).", "Together these used 39 vCPU-minutes."]}}